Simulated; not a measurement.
{"formula": "La2Mg4PtAg", "space_group": "Amm2", "property": "relaxed structure and formation energy", "method": {"name": "r²SCAN", "program": "dft", "known_error": "On alloys and other crystals with few anions or none in our tests, it missed measured formation enthalpies by 0.05 eV per atom and volumes by 1.5% on average. Its competing phases and elements may have used any of our builds. Put on one zero, their energies agreed within 0.13 meV per atom in nine of ten, but about one magnetic run in fifty ended in another state."}, "notes": ["A learned potential took the relaxation's first steps, and DFT finished it. No distortion of lower symmetry was looked for, except any that an order of spins or orbitals brings, so the crystal may be unstable against one.", "The values with spin–orbit coupling rest on a further run, with no atom moved. All the others leave it out.", "The hull is built from a list of measured and predicted phases of these elements, in the same method. Most of those were relaxed by a learned potential and then loosely by DFT, which in a few left the potential's cell as it was.", "In our tests the cohesive energies of 22 transition metals missed by 0.4 eV per atom on average, and a compound carries its elements' errors in proportion.", "The states at the Fermi level are averaged over about 0.1 eV.", "A label such as La1 counts that element's sites, in the structure's order.", "The formation energy is relative to double hcp La, hcp Mg, fcc Pt and fcc Ag.", "Our list of phases has no other structure of this formula, so none was compared."], "structure": {"cell": {"a": 8.324, "b": 4.454, "c": 10.516}, "sites": [["La", "2a", 0, 0, 0], ["La", "2b", 0.5, 0, 0.1168], ["Mg", "4c", 0.1878, 0, 0.7132], ["Mg", "4c", 0.2969, 0, 0.4059], ["Pt", "2a", 0, 0, 0.2835], ["Ag", "2b", 0.5, 0, 0.8298]], "relaxed_in": "r²SCAN", "before_relaxation": {"source": "a calculated one from the Open Quantum Materials Database", "space_group": "Amm2", "cell": {"a": 8.335, "b": 4.417, "c": 10.549}, "sites": [["La", "2a", 0, 0, 0], ["La", "2b", 0.5, 0, 0.12], ["Mg", "4c", 0.1883, 0, 0.7126], ["Mg", "4c", 0.2969, 0, 0.4104], ["Pt", "2a", 0, 0, 0.2869], ["Ag", "2b", 0.5, 0, 0.8321]]}}, "values": {"formation_energy_eV_per_atom": -0.49, "energy_above_hull_meV_per_atom": 5, "cohesive_energy_eV_per_atom": 3.4, "band_gap_eV": 0.0, "states_at_fermi_level_per_eV_per_atom": 0.5, "unenhanced_sommerfeld_coefficient_mJ_per_K2_per_mol_of_atoms": 1.19, "density_g_per_cm3": 5.77, "volume_Å3_per_atom": 24.37, "magnetic_order": "none", "formation_energy_with_spin_orbit_eV_per_atom": -0.483, "band_gap_with_spin_orbit_eV": 0.0, "states_at_fermi_level_with_spin_orbit_per_eV_per_atom": 0.51, "dimensions_of_bonding": 3, "is_polar": true, "nearest_neighbours_Å": {"Mg–Pt": 2.79, "Mg–Ag": 2.87, "La–Pt": 2.98, "La–Ag": 3.02}, "neighbours": {"La1": "3 Pt (1 at 2.98 and 2 at 3.18 Å) and 10 Mg (2 at 3.40, 4 at 3.47 and 4 at 3.53 Å)", "La2": "3 Ag (1 at 3.02 and 2 at 3.16 Å) and 10 Mg (2 at 3.48 and 8 at 3.57 Å)", "Mg1": "2 Pt at 2.82 Å, 1 Ag at 2.87 Å, 4 Mg (1 at 3.13, 2 at 3.15 and 1 at 3.36 Å) and 5 La (1 at 3.40, 2 at 3.53 and 2 at 3.57 Å)", "Mg2": "1 Pt at 2.79 Å, 2 Ag at 2.91 Å, 4 Mg (2 at 3.15, 1 at 3.36 and 1 at 3.38 Å) and 5 La (2 at 3.47, 1 at 3.48 and 2 at 3.57 Å)", "Pt": "6 Mg (2 at 2.79 and 4 at 2.82 Å) and 3 La (1 at 2.98 and 2 at 3.18 Å)", "Ag": "6 Mg (2 at 2.87 and 4 at 2.91 Å) and 3 La (1 at 3.02 and 2 at 3.16 Å)"}, "lowest_mixture_of_other_formulas": [{"formula": "LaMg2Ag", "space_group": "Cmcm", "share_of_atoms": 0.5, "formation_energy_eV_per_atom": -0.238, "structure_is_from": "OQMD"}, {"formula": "LaMg2Pt", "space_group": "Cmcm", "share_of_atoms": 0.5, "formation_energy_eV_per_atom": -0.753, "structure_is_by_analogy": true}], "energy_above_that_mixture_meV_per_atom": 5}, "notes_on_the_results": {"notes": ["No lower state came from starting with parallel or opposed spins."]}, "run_times": {"relaxation_and_ground_state": ["The learned potential PET-MAD, first guess at the structure, which DFT may not use (8 atoms): 18 s on 4 vCPUs (AMD EPYC).", "r²SCAN single point, 7 runs (8 atoms): from 11 s (192 k-points, light settings) to 29 s (480 k-points) on 4 vCPUs (AMD EPYC), summing to 2.7 min.", "r²SCAN single point, 4 runs (16 atoms, 96 k-points, spin-polarised, light settings): 18 to 26 s each on 16 vCPUs (AMD EPYC), summing to 89 s.", "r²SCAN relaxation, 2 runs (8 atoms): 15 s (480 k-points, 3 steps) and 17 s (240 k-points, 5 steps) on 16 vCPUs (AMD EPYC).", "r²SCAN single point with band energies (8 atoms, 240 k-points, bands at 193 k-points): 17 s on 16 vCPUs (AMD EPYC).", "r²SCAN single point with density of states (8 atoms, 108 k-points, 864-point k-mesh for the density of states): 10 s on 16 vCPUs (AMD EPYC).", "r²SCAN+SOC single point with density of states (8 atoms, 108 k-points, 864-point k-mesh for the density of states): 27 s on 16 vCPUs (AMD EPYC).", "Together these used 59 vCPU-minutes."]}}